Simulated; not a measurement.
{"formula": "YGaPo2", "space_group": "R-3m", "property": "band gap", "method": {"name": "HSE06, without phonons or spin–orbit coupling, but for the values that name the coupling", "program": "dft", "known_error": "In our tests on 27 semiconductors to which it gave under 1 eV, HSE06 missed the measured gap by 0.2 eV on average."}, "notes": ["The change that spin–orbit coupling makes to the gap is from HSE06 made self-consistent with it.", "In our tests on 16 gaps under 4 eV, HSE06 with the coupling was 0.2 eV narrower than measured on average, and it can be 1 eV narrower in an ionic crystal.", "Coordinates of k are in the reciprocal axes of the conventional cell.", "The remaining notes are on the crystal's structure and ground state.", "Nearly all the compounds of Po from which the hull is built are copies of like elements' compounds, so a missing competing phase is likelier than usual."], "caution": "Some of these results are doubtful; see the notes after them.", "structure": {"cell": {"a": 4.439, "c": 23.029}, "sites": [["Ga", "3a", 0, 0, 0], ["Y", "3b", 0, 0, 0.5], ["Po", "6c", 0, 0, 0.2478]], "relaxed_in": "r²SCAN+rVV10", "starting_structure": "a guess, made by putting other elements into a known structure and scaling its cell"}, "values": {"band_gap_eV": 0.34, "gap_type": "indirect", "valence_top_at": "zone-boundary point k = (0, 0, 1.5)", "conduction_bottom_at": "zone-boundary point k = (0, 0.5, 1)", "least_direct_gap_eV": 1.02, "least_direct_gap_at": "zone-boundary point k = (0, 0, 1.5)", "band_gap_with_spin_orbit_eV": 0.0}, "ground_state": {"method": "r²SCAN+rVV10", "program": "dft", "energy_above_hull_meV_per_atom": 94, "band_gap_eV": 0.13, "band_gap_with_spin_orbit_eV": 0.0, "magnetic_order": "none"}, "notes_on_the_results": {"notes": ["With the coupling, any gap is under 0.05 eV.", "The remaining notes are on the crystal's structure and ground state.", "The crystal's strongest bonds, judged by their lengths, formed layers before its relaxation, and now form a three-dimensional network.", "Spin–orbit coupling takes the ground state's density of states at the Fermi level from 0.00 to 0.02 per eV per atom."]}, "run_times": {"this_property": ["HSE06 single point with band energies (4 atoms, 108 k-points, bands at 2 k-points): 36 s on 16 vCPUs (Intel Xeon).", "HSE06+SOC single point with band energies (4 atoms, 108 k-points, bands at 1 k-point): 2.2 min on 16 vCPUs (Intel Xeon).", "Together these used 46 vCPU-minutes."]}}